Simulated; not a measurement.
{"series": "Cu (in place of Ru) paired with another guest in Ru", "what_changes": "the other guest", "about": "These values are gathered from the members' own records, and the series may have further members that aren't given here. A pair of members is compared in the methods that have both. The methods disagree on it if two put it in opposite orders, each by more than any stated margin, and it's otherwise too close to tell if one is within that margin. Signs are counted likewise. A percentage is null where the mean size is within the margin. Agreement between methods doesn't show that they're right.", "quantities": [{"quantity": "the greatest binding energy among the forms calculated, positive where the two attract, in eV", "methods_and_checks": ["Plane-wave PAW DFT in VASP 6.6.1, at 0 K and with no zero-point energy, in one periodic supercell of the ideal crystal. The learned potential PET-MAD proposed starts, and r²SCAN relaxed them. PBEsol and RPBE are single points on those structures, scaled to each one's own volume, and might themselves prefer others. All three share r²SCAN's corrections for a denser k-mesh and for elastic images. Against five measured pairs of substitutional metals in Cu and Ag, r²SCAN's mean error is 0.03 eV (29%), and it missed our mark on their differences, so close members may be out of order. It binds six measured pairs with interstitial guests in Nb and Ta 8 to 80% too weakly, which met our mark for two interstitials, and missed it for an interstitial with a substitutional guest. Compounds haven't been checked. In three tests in Al and Cu, a larger cell moved r²SCAN's values by 0.001 to 0.08 eV (2 to 60%)."], "members": [{"member": "B (between the sites)", "note": "r²SCAN's are 1.94 Å apart.", "r²SCAN": 0.237, "PBEsol": 0.246, "RPBE": 0.177}, {"member": "C (between the sites)", "note": "r²SCAN's are 1.96 Å apart.", "r²SCAN": 0.205, "PBEsol": 0.186, "RPBE": 0.149}, {"member": "Cl (off-centre in a vacancy of Ru)", "note": "r²SCAN's are 2.73 Å apart. Its own record lists doubts.", "r²SCAN": 0.395, "PBEsol": 0.382, "RPBE": 0.36}, {"member": "Cu (in place of Ru)", "note": "r²SCAN's are 2.63 Å apart.", "r²SCAN": 0.226, "PBEsol": 0.231, "RPBE": 0.217}, {"member": "F (off-centre in a vacancy of Ru)", "note": "r²SCAN's are 2.23 Å apart. Its own record lists doubts.", "r²SCAN": 0.511, "PBEsol": 0.501, "RPBE": 0.495}, {"member": "H (between the sites)", "note": "r²SCAN's are 1.89 Å apart.", "r²SCAN": 0.063, "PBEsol": 0.058, "RPBE": 0.05}, {"member": "N (between the sites)", "note": "r²SCAN's are 2.02 Å apart. Its own record lists doubts.", "r²SCAN": 0.326, "PBEsol": 0.297, "RPBE": 0.266}, {"member": "O (between the sites)", "note": "r²SCAN's are 1.80 Å apart. Its own record lists doubts.", "r²SCAN": 0.525, "PBEsol": 0.537, "RPBE": 0.445}, {"member": "S (in place of Ru)", "note": "r²SCAN's are 2.99 Å apart.", "r²SCAN": 0.393, "PBEsol": 0.387, "RPBE": 0.37}], "agreement": {"margin": 0.02, "all methods": {"on_each_member's_sign": {"agree": 9, "disagree": 0}, "on_each_pair's_order": {"agree": 33, "disagree": 1, "too_close_to_tell": 2}}, "PBEsol against r²SCAN": {"on_each_member's_sign": {"agree": 9, "disagree": 0}, "on_each_pair's_order": {"agree": 33, "disagree": 0, "too_close_to_tell": 3}, "mean_difference": -0.00622, "mean_absolute_difference_as_percent_of_the_mean_size": 3.7, "mean_absolute_difference_in_changes_between_members_as_percent_of_their_mean_size": 8.9}, "RPBE against r²SCAN": {"on_each_member's_sign": {"agree": 9, "disagree": 0}, "on_each_pair's_order": {"agree": 33, "disagree": 0, "too_close_to_tell": 3}, "mean_difference": -0.0391, "mean_absolute_difference_as_percent_of_the_mean_size": 12.2, "mean_absolute_difference_in_changes_between_members_as_percent_of_their_mean_size": 16.7}}}, {"quantity": "the binding energy of the closest form calculated (r²SCAN's lowest of any within 0.15 Å of the least distance), positive where the two attract, in eV", "methods_and_checks": ["Plane-wave PAW DFT in VASP 6.6.1, at 0 K and with no zero-point energy, in one periodic supercell of the ideal crystal. The learned potential PET-MAD proposed starts, and r²SCAN relaxed them. PBEsol and RPBE are single points on those structures, scaled to each one's own volume, and might themselves prefer others. All three share r²SCAN's corrections for a denser k-mesh and for elastic images. Against five measured pairs of substitutional metals in Cu and Ag, r²SCAN's mean error is 0.03 eV (29%), and it missed our mark on their differences, so close members may be out of order. It binds six measured pairs with interstitial guests in Nb and Ta 8 to 80% too weakly, which met our mark for two interstitials, and missed it for an interstitial with a substitutional guest. Compounds haven't been checked. In three tests in Al and Cu, a larger cell moved r²SCAN's values by 0.001 to 0.08 eV (2 to 60%)."], "members": [{"member": "B (between the sites)", "note": "r²SCAN's are 1.94 Å apart.", "r²SCAN": 0.237, "PBEsol": 0.246, "RPBE": 0.177}, {"member": "C (between the sites)", "note": "r²SCAN's are 1.96 Å apart.", "r²SCAN": 0.205, "PBEsol": 0.186, "RPBE": 0.14}, {"member": "Cl (off-centre in a vacancy of Ru)", "note": "r²SCAN's are 2.73 Å apart. Its own record lists doubts.", "r²SCAN": 0.395, "PBEsol": 0.382, "RPBE": 0.36}, {"member": "Cu (in place of Ru)", "note": "r²SCAN's are 2.63 Å apart.", "r²SCAN": 0.226, "PBEsol": 0.231, "RPBE": 0.217}, {"member": "F (off-centre in a vacancy of Ru)", "note": "r²SCAN's are 2.23 Å apart. Its own record lists doubts.", "r²SCAN": 0.511, "PBEsol": 0.501, "RPBE": 0.495}, {"member": "H (between the sites)", "note": "r²SCAN's are 1.89 Å apart.", "r²SCAN": 0.063, "PBEsol": 0.058, "RPBE": 0.05}, {"member": "N (between the sites)", "note": "r²SCAN's are 2.02 Å apart. Its own record lists doubts.", "r²SCAN": 0.326, "PBEsol": 0.297, "RPBE": 0.266}, {"member": "O (between the sites)", "note": "r²SCAN's are 1.80 Å apart. Its own record lists doubts.", "r²SCAN": 0.525, "PBEsol": 0.537, "RPBE": 0.445}, {"member": "S (in place of Ru)", "note": "r²SCAN's are 2.36 Å apart.", "r²SCAN": 0.116, "PBEsol": 0.09, "RPBE": 0.075}], "agreement": {"margin": 0.02, "all methods": {"on_each_member's_sign": {"agree": 9, "disagree": 0}, "on_each_pair's_order": {"agree": 34, "disagree": 1, "too_close_to_tell": 1}}, "PBEsol against r²SCAN": {"on_each_member's_sign": {"agree": 9, "disagree": 0}, "on_each_pair's_order": {"agree": 34, "disagree": 0, "too_close_to_tell": 2}, "mean_difference": -0.00844, "mean_absolute_difference_as_percent_of_the_mean_size": 4.9, "mean_absolute_difference_in_changes_between_members_as_percent_of_their_mean_size": 9.3}, "RPBE against r²SCAN": {"on_each_member's_sign": {"agree": 9, "disagree": 0}, "on_each_pair's_order": {"agree": 34, "disagree": 0, "too_close_to_tell": 2}, "mean_difference": -0.0421, "mean_absolute_difference_as_percent_of_the_mean_size": 14.6, "mean_absolute_difference_in_changes_between_members_as_percent_of_their_mean_size": 15.7}}}]}